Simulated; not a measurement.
{"material": "amorphous Ta₀.₉Hf₀.₁O₂.₄₅ on Si₃Ge", "family": "amorphous insulators on silicon, germanium and other cubic channels", "design": {"channel": "Si3Ge", "host": "Ta", "guest": "Hf", "share": 0.1, "nitrogen": 0}, "what": "one cell of amorphous Ta₀.₉Hf₀.₁O₂.₄₅", "formula": "Hf3Ta26O71", "method": "Quenched from the melt with the learned potential PET-MAD, which also gave the vibrations, and relaxed with its cell in r²SCAN (our DFT code). The gap with vibrations is from one snapshot, so its difference from the gap at rest is noisy. A gap is at Γ. It passes over one filled level for every 20 anions, and up to as many empty ones that are spread over fewer than ten atoms. The optical permittivity is from r²SCAN in VASP.", "check_against_measurements": {"summary": "This method failed its check, against internal photoemission from one group on 12 channels and photoemission from seven groups on silicon. Between channels, a change in the insulator's conduction edge over the channel's valence edge was 0.68 eV off (root mean square), where 0.5 was allowed and predicting no change gives 0.70. A change of insulator was 0.69 eV off for electrons, against 0.64, and 0.87 for holes, against 0.92. Without silica, both were about twice as far off as predicting no change. Against internal photoemission, the conduction edges of insulators other than silica lay 0.5 eV too low on silicon, on average, and 0.5 eV too high on germanium. Barriers for holes were 0.7 eV too high on average, and Al₂O₃'s and HfO₂'s on silicon 0.9 to 2.3 eV too high. Nine of the alloy channels weren't compared, SiGe among them. The channel's gap, which the barrier for electrons subtracts, is unchecked, as are the density, the permittivity and the bonds.", "properties": {}}, "caveats": ["By our own rule, a cell is partly crystallised if its cations' strongest Bragg peak is over half a perfect crystal's. Glassy ones have 0.15 to 0.4 of it, and some lie between.", "The hybrid's gaps of these glasses can miss those of real films by about 2 eV either way. Silica's is 9.9 eV against a measured 8.9 (Afanas'ev and Stesmans, 2000)."], "quench_ps": 14.4, "partly_crystallised": false, "density_g_cm3": 6.949, "optical_permittivity_zz": 3.929, "gap_ev": {"r2scan": 4.082, "hse06": 5.141, "dielectric_dependent_pbe0": 5.948, "dielectric_dependent_pbe0_with_vibrations": 5.707}, "cations": {"Hf": {"anions_around": 6.333, "median_bond_angstrom": 2.099}, "Ta": {"anions_around": 5.5, "median_bond_angstrom": 1.957}}, "largest_force_left_ev_angstrom": 0.039, "structure_from_learned_potential": {"lattice_angstrom": [[11.492, 0.0, 0.0], [0.0, 11.492, 0.0], [0.0, 0.0, 11.492]], "sites_fractional": [["Hf", 0.8276, 0.1815, 0.0626], ["O", 0.3026, 0.516, 0.1871], ["O", 0.8853, 0.7369, 0.0695], ["O", 0.0503, 0.8848, 0.1122], ["Ta", 0.5977, 0.0394, 0.1055], ["Ta", 0.6642, 0.5811, 0.5123], ["Ta", 0.2456, 0.1481, 0.2563], ["Ta", 0.0436, 0.7732, 0.4072], ["O", 0.9305, 0.783, 0.5341], ["O", 0.7346, 0.6283, 0.3592], ["O", 0.0436, 0.2924, 0.5281], ["Ta", 0.4855, 0.8809, 0.6907], ["O", 0.96, 0.0697, 0.9926], ["O", 0.0005, 0.7072, 0.2602], ["O", 0.1998, 0.7839, 0.4349], ["Ta", 0.2091, 0.2927, 0.9488], ["Ta", 0.8378, 0.9999, 0.3415], ["O", 0.9828, 0.9301, 0.3763], ["Ta", 0.0685, 0.7135, 0.1014], ["O", 0.8454, 0.1551, 0.4028], ["O", 0.6891, 0.7341, 0.5628], ["O", 0.8276, 0.5503, 0.5726], ["O", 0.6293, 0.4103, 0.4951], ["O", 0.4701, 0.0297, 0.7623], ["O", 0.1138, 0.7213, 0.685], ["Ta", 0.2411, 0.4506, 0.3174], ["O", 0.1765, 0.3223, 0.786], ["O", 0.5994, 0.1725, 0.4356], ["Ta", 0.5234, 0.0366, 0.3853], ["Ta", 0.8955, 0.9211, 0.0804], ["Hf", 0.9755, 0.2893, 0.3539], ["O", 0.0612, 0.3371, 0.9935], ["O", 0.0104, 0.166, 0.7513], ["O", 0.3197, 0.919, 0.0146], ["Ta", 0.5243, 0.4846, 0.7918], ["Ta", 0.7835, 0.678, 0.213], ["O", 0.8422, 0.5305, 0.1612], ["Ta", 0.1779, 0.787, 0.8122], ["O", 0.6498, 0.901, 0.6985], ["O", 0.4329, 0.7256, 0.0807], ["Ta", 0.9609, 0.0295, 0.8254], ["O", 0.2635, 0.6694, 0.8925], ["O", 0.242, 0.9777, 0.2296], ["O", 0.8797, 0.8815, 0.913], ["O", 0.5093, 0.6223, 0.4525], ["O", 0.2999, 0.3023, 0.3223], ["Ta", 0.8722, 0.703, 0.8924], ["O", 0.3956, 0.4391, 0.7293], ["O", 0.3064, 0.4154, 0.975], ["O", 0.7481, 0.0085, 0.0464], ["O", 0.66, 0.1917, 0.1159], ["O", 0.9133, 0.3021, 0.1717], ["Ta", 0.9342, 0.4389, 0.0572], ["O", 0.8962, 0.3657, 0.7507], ["O", 0.7589, 0.9446, 0.4794], ["Ta", 0.9703, 0.6173, 0.6114], ["Ta", 0.3417, 0.8628, 0.1716], ["O", 0.054, 0.7311, 0.928], ["O", 0.7115, 0.69, 0.9058], ["O", 0.8904, 0.0631, 0.194], ["O", 0.5036, 0.9502, 0.5182], ["O", 0.0929, 0.9362, 0.8242], ["O", 0.2829, 0.554, 0.4388], ["O", 0.3128, 0.8891, 0.7832], ["O", 0.0839, 0.4211, 0.3066], ["O", 0.101, 0.1649, 0.3171], ["Ta", 0.3689, 0.0239, 0.8962], ["O", 0.6536, 0.6894, 0.1255], ["Ta", 0.72, 0.2779, 0.4839], ["Hf", 0.3326, 0.5869, 0.025], ["O", 0.7948, 0.1405, 0.8672], ["Ta", 0.3641, 0.7, 0.4533], ["O", 0.3799, 0.103, 0.358], ["Ta", 0.0453, 0.3242, 0.6865], ["O", 0.4778, 0.0944, 0.9997], ["O", 0.5779, 0.893, 0.0091], ["O", 0.2615, 0.14, 0.8856], ["Ta", 0.5652, 0.7391, 0.9727], ["O", 0.9021, 0.5448, 0.925], ["O", 0.0641, 0.5487, 0.0867], ["O", 0.8201, 0.3377, 0.9691], ["O", 0.0406, 0.6134, 0.4654], ["O", 0.6181, 0.3504, 0.8263], ["O", 0.8153, 0.854, 0.2293], ["O", 0.2269, 0.7286, 0.1347], ["O", 0.8769, 0.9699, 0.6979], ["O", 0.3905, 0.7826, 0.3152], ["O", 0.8759, 0.7208, 0.7291], ["Ta", 0.767, 0.2845, 0.8036], ["O", 0.6051, 0.5595, 0.6753], ["O", 0.0538, 0.4927, 0.6741], ["Ta", 0.7865, 0.8579, 0.6143], ["O", 0.6617, 0.018, 0.2787], ["O", 0.4921, 0.5692, 0.9381], ["O", 0.5058, 0.7752, 0.8194], ["O", 0.3918, 0.7697, 0.5975], ["O", 0.2402, 0.2073, 0.1053], ["O", 0.8346, 0.3697, 0.4126], ["O", 0.7427, 0.24, 0.6403], ["O", 0.4738, 0.9661, 0.208]]}, "structure_after_r2scan": {"lattice_angstrom": [[11.775, -0.023, -0.321], [-0.023, 11.428, -0.05], [-0.321, -0.05, 11.331]], "sites_fractional": [["Hf", 0.8258, 0.1811, 0.064], ["O", 0.2921, 0.5236, 0.1884], ["O", 0.8812, 0.7343, 0.072], ["O", 0.0399, 0.8885, 0.1178], ["Ta", 0.6007, 0.041, 0.0987], ["Ta", 0.6529, 0.5884, 0.5103], ["Ta", 0.2472, 0.1479, 0.2635], ["Ta", 0.0447, 0.7735, 0.4157], ["O", 0.9213, 0.7772, 0.5309], ["O", 0.7324, 0.6429, 0.3655], ["O", 0.0467, 0.2839, 0.5346], ["Ta", 0.5267, 0.8786, 0.6764], ["O", 0.9524, 0.0705, 0.9991], ["O", 0.0038, 0.7123, 0.2649], ["O", 0.201, 0.7823, 0.4377], ["Ta", 0.213, 0.2896, 0.955], ["Ta", 0.8356, 0.9975, 0.3456], ["O", 0.9797, 0.9294, 0.3866], ["Ta", 0.0679, 0.7197, 0.1047], ["O", 0.8435, 0.1542, 0.4063], ["O", 0.6606, 0.7458, 0.5863], ["O", 0.8142, 0.5581, 0.5744], ["O", 0.637, 0.4224, 0.4653], ["O", 0.4551, 0.0125, 0.7313], ["O", 0.0964, 0.7252, 0.683], ["Ta", 0.2409, 0.4531, 0.3197], ["O", 0.1778, 0.3252, 0.7899], ["O", 0.6032, 0.1829, 0.4151], ["Ta", 0.5279, 0.0414, 0.3749], ["Ta", 0.8863, 0.9194, 0.082], ["Hf", 0.9821, 0.2854, 0.3593], ["O", 0.0704, 0.3432, 0.9997], ["O", 0.0131, 0.1661, 0.7642], ["O", 0.3308, 0.9226, 0.0064], ["Ta", 0.5226, 0.4762, 0.7893], ["Ta", 0.7864, 0.6715, 0.217], ["O", 0.8532, 0.5271, 0.1716], ["Ta", 0.1613, 0.7865, 0.8183], ["O", 0.6775, 0.9242, 0.7111], ["O", 0.4328, 0.7234, 0.0809], ["Ta", 0.955, 0.0308, 0.8307], ["O", 0.2484, 0.6646, 0.8955], ["O", 0.2429, 0.9793, 0.2218], ["O", 0.8692, 0.879, 0.9121], ["O", 0.5066, 0.6286, 0.4368], ["O", 0.3027, 0.3062, 0.3261], ["Ta", 0.8604, 0.6984, 0.896], ["O", 0.4011, 0.4086, 0.7312], ["O", 0.3123, 0.4099, 0.9821], ["O", 0.7458, 0.0132, 0.0366], ["O", 0.6635, 0.1946, 0.1133], ["O", 0.9201, 0.2995, 0.1747], ["Ta", 0.9426, 0.4369, 0.0643], ["O", 0.8983, 0.3624, 0.7518], ["O", 0.7601, 0.9324, 0.476], ["Ta", 0.9615, 0.6151, 0.6122], ["Ta", 0.3433, 0.8705, 0.1645], ["O", 0.0427, 0.7282, 0.9328], ["O", 0.7031, 0.683, 0.8989], ["O", 0.8851, 0.0609, 0.1987], ["O", 0.5288, 0.9522, 0.5081], ["O", 0.081, 0.935, 0.8439], ["O", 0.287, 0.5584, 0.4426], ["O", 0.2822, 0.8867, 0.7847], ["O", 0.0872, 0.4176, 0.3147], ["O", 0.1068, 0.1621, 0.3211], ["Ta", 0.3657, 0.0146, 0.8716], ["O", 0.6581, 0.6625, 0.1218], ["Ta", 0.7246, 0.2865, 0.4703], ["Hf", 0.3314, 0.5863, 0.0244], ["O", 0.7952, 0.1388, 0.8546], ["Ta", 0.365, 0.7084, 0.4488], ["O", 0.38, 0.1009, 0.3665], ["Ta", 0.0444, 0.3222, 0.6933], ["O", 0.4947, 0.0723, 0.9693], ["O", 0.5962, 0.8734, 0.0446], ["O", 0.2726, 0.1414, 0.8817], ["Ta", 0.5654, 0.7314, 0.9782], ["O", 0.8974, 0.5422, 0.9306], ["O", 0.0631, 0.553, 0.097], ["O", 0.8286, 0.335, 0.9692], ["O", 0.0331, 0.6117, 0.4691], ["O", 0.6277, 0.3552, 0.8319], ["O", 0.8124, 0.8503, 0.2284], ["O", 0.2251, 0.7412, 0.1303], ["O", 0.8883, 0.9686, 0.6881], ["O", 0.392, 0.801, 0.3172], ["O", 0.8724, 0.7197, 0.7304], ["Ta", 0.7698, 0.2872, 0.8001], ["O", 0.5886, 0.5471, 0.6626], ["O", 0.0458, 0.4913, 0.6775], ["Ta", 0.7929, 0.8514, 0.616], ["O", 0.6638, 0.0141, 0.2753], ["O", 0.4822, 0.5708, 0.9284], ["O", 0.5132, 0.7972, 0.8258], ["O", 0.4101, 0.7735, 0.5935], ["O", 0.242, 0.2036, 0.1083], ["O", 0.8471, 0.371, 0.413], ["O", 0.7351, 0.2552, 0.6306], ["O", 0.4705, 0.9871, 0.2001]]}, "run_times": ["r²SCAN and HSE06 on the channel's crystal in our DFT code (8 atoms): 120 s on 16 vCPUs (Intel Xeon).", "melt, quench and vibrations of the glass with PET-MAD, 6 runs (100 atoms): 1,590 to 1,985 s each on 4 vCPUs (AMD EPYC).", "r²SCAN relaxation of the glass in our DFT code, 6 runs (100 atoms): 165 to 435 s each on 16 vCPUs (AMD EPYC, Intel Xeon).", "levels of the glass in our DFT code, once with HSE06 and twice with dielectric-dependent PBE0, 6 runs (100 atoms): 236 to 501 s each on 16 vCPUs (AMD EPYC).", "melt and quench of the insulator on the channel with PET-MAD, 10 runs (211 atoms): 512 to 1,858 s each on 16 vCPUs (AMD EPYC, Intel Xeon).", "r²SCAN relaxation of the stack in our DFT code, 10 runs (211 atoms): 133 to 450 s each on 16 vCPUs (AMD EPYC, Intel Xeon)."]}